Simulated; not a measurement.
{"formula": "Hf2MoNi", "space_group": "Fm-3m", "property": "orbital make-up of the electronic states", "method": {"name": "r²SCAN, with Löwdin's projections of the states", "program": "our DFT code", "known_error": "In our tests on 61 crystals, our DFT code and VASP agreed within 0.05 eV on a centre and 1 point on a share nine times in ten, but another choice of orbitals often changes a share by 10 to 60% of itself, and typically moves a centre by 0.1 eV, or by 0.3 for an early metal's d and 0.7 for a metal's p."}, "notes": ["Our DFT code projects the states on free atoms' orbitals, made orthogonal by Löwdin's method, and our own script averages over energy, so counts and shares are approximate.", "A shell's centre is the mean energy of the middle 80% of its filled states, over all its element's atoms, and its marks are the means around their 10% and 90% points. Its count includes its share of the bonds, so a formally empty shell has one too.", "Energies are from the Fermi level, and states are counted down to −12 eV, or −17 for Hf 5d and Mo 4d. A shell may have gaps between its marks, so its centre is a mean and needn't be a level. Weight in a distant band can pull a mark far out, and the centre too.", "Densities of states are of both spins, and are converged to about 5%, except beside narrow peaks and in dips. Those at the Fermi level are averaged over about 0.1 eV, so beside a steep edge they take in its tail.", "The rest of the states lies in shells that aren't named, such as most elements' outer s, or in no orbital, as between the atoms. Most metals' empty p shells aren't projected on, so their neighbours' counts and shares take in part of that weight.", "These states are calculated without spin–orbit coupling, which would split Hf 5d."], "values": {"filled_shells": {"Hf 5d": {"electrons_per_atom": 3.0, "centre_eV": -2.16, "lower_mark_eV": -4.0, "upper_mark_eV": -0.6}, "Mo 4d": {"electrons_per_atom": 5.6, "centre_eV": -1.56, "lower_mark_eV": -3.6, "upper_mark_eV": -0.6}, "Ni 3d": {"electrons_per_atom": 8.8, "centre_eV": -2.21, "lower_mark_eV": -3.1, "upper_mark_eV": -1.0}}, "states_at_the_fermi_level_per_eV_per_atom": 0.48, "mean_states_per_eV_per_atom_in_ranges_from_the_fermi_level": {"−1.5 to 0 eV": 1.34, "−0.3 to 0 eV": 0.51, "0 to 0.3 eV": 0.41, "0 to 1.5 eV": 0.63}, "shares_at_the_fermi_level_percent": {"Hf 5d": 35, "Ni 3d": 30, "Mo 4d": 20, "the rest": 15}, "states_at_the_fermi_level_per_eV_per_atom_of_its_element": {"Hf 5d": 0.34, "Mo 4d": 0.37, "Ni 3d": 0.57}}, "structure": {"cell": {"a": 6.463}, "sites": [["Hf", "8c", 0.25, 0.25, 0.25], ["Mo", "4a", 0, 0, 0], ["Ni", "4b", 0.5, 0.5, 0.5]], "relaxed_in": "r²SCAN", "starting_structure": "a calculated one from the Alexandria database"}, "ground_state": {"method": "r²SCAN", "program": "our DFT code", "energy_above_hull_meV_per_atom": 92, "magnetic_order": "none"}, "notes_on_the_results": {"notes": ["Within 1.5 eV of the Fermi level the density of states, per eV and atom and averaged over about 0.1 eV, is highest (2.17) at −1.15 eV. It stays above half of that from −1.43 to −0.58 eV. Within 1.5 eV of the Fermi level it is lowest (0.40) at +0.15 eV."]}, "run_times": {"this_property": ["Our DFT code, r²SCAN single point with density of states (4 atoms, 10×10×10 k-mesh, 18×18×18 k-mesh for the density of states): 21 s on 4 vCPUs (Intel Xeon)."]}}